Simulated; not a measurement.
{"formula": "HgHI", "space_group": "C2", "property": "electric field gradients and quadrupole couplings", "method": {"name": "r²SCAN+rVV10", "program": "dft", "known_error": "These runs use's own PAW data, which differ from the ground state's."}, "notes": ["The gradients are for atoms at rest. Vzz is the tensor's principal value of largest size. A coupling is the size of eQVzz/h, for the isotope's tabulated quadrupole moment Q (Stone, IAEA, INDC(NDS)-0833, 2021).", "Spin–orbit coupling is left out, which can move the gradients at and beside Hg and I. In our tests it moved some heavy elements' by next to nothing, and Bi's in Bi₂Se₃ by over half.", "We haven't compared a gradient at Hg with measurement, so the known error doesn't cover it.", "Our tests had no ²H.", "The remaining notes are on the crystal's structure and ground state.", "The gap in r²SCAN+rVV10 is typically 20 to 30% too narrow, by our tests.", "With spin–orbit coupling a gap in r²SCAN+rVV10 is usually too narrow, so it needn't be nearer the real one than the gap without."], "structure": {"cell": {"a": 4.304, "b": 7.372, "c": 11.262, "beta": 91.26}, "sites": [["Hg", "4c", 0.0689, 0, 0.3874], ["H", "4c", 0.0739, 0.0036, 0.0178], ["I", "4c", 0.0142, 0.6635, 0.2364]], "relaxed_in": "r²SCAN+rVV10", "starting_structure": "a calculated one from the Open Quantum Materials Database"}, "values": {"sites": {"Hg": {"Vzz_1e21_V_per_m2": -31.8, "asymmetry": 0.45, "Vzz_axis": "towards a neighbouring Hg", "isotope": "201Hg", "quadrupole_coupling_size_MHz": 298, "highest_NQR_line_MHz": 154}, "H": {"Vzz_1e21_V_per_m2": 3.16, "asymmetry": 0.0, "isotope": "2H", "quadrupole_coupling_size_MHz": 0.218, "highest_NQR_line_MHz": 0.164}, "I": {"Vzz_1e21_V_per_m2": 19.6, "asymmetry": 0.68, "isotope": "127I", "quadrupole_coupling_size_MHz": 327, "highest_NQR_line_MHz": 91.2}}}, "ground_state": {"method": "r²SCAN+rVV10", "program": "dft", "energy_above_hull_meV_per_atom": 41, "magnetic_order": "none"}, "notes_on_the_results": {"notes": ["The remaining notes are on the crystal's structure and ground state.", "The crystal's relaxation began in space group P1 with 6 atoms in the primitive cell, and ended within 0.03 Å of the higher symmetry of space group C2."]}, "run_times": {"this_property": ["r²SCAN+rVV10 single point with electric field gradients (6 atoms, 243 k-points): 32 s on 4 vCPUs (Intel Xeon)."]}}